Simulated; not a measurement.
{"formula": "Ba5MgZn4", "space_group": "P4/mmm", "property": "relaxed structure and formation energy", "method": {"name": "r²SCAN", "program": "dft", "known_error": "On alloys and other crystals with few anions or none in our tests, it missed measured formation enthalpies by 0.05 eV per atom and volumes by 1.5% on average. Its competing phases and elements may have used any of our builds. Put on one zero, their energies agreed within 0.13 meV per atom in nine of ten, but about one magnetic run in fifty ended in another state."}, "notes": ["A learned potential took the relaxation's first steps, and DFT finished it. No distortion of lower symmetry was looked for, except any that an order of spins or orbitals brings, so the crystal may be unstable against one.", "The hull is built from a list of measured and predicted phases of these elements, in the same method. Most of those were relaxed by a learned potential and then loosely by DFT, which in a few left the potential's cell as it was.", "The states at the Fermi level are averaged over about 0.1 eV.", "A label such as Ba1 counts that element's sites, in the structure's order.", "The formation energy is relative to bcc Ba, hcp Mg and hcp Zn.", "Our list of phases has no other structure of this formula, so none was compared."], "values": {"formation_energy_eV_per_atom": -0.136, "energy_above_hull_meV_per_atom": 34, "cohesive_energy_eV_per_atom": 1.91, "band_gap_eV": 0.0, "states_at_fermi_level_per_eV_per_atom": 0.73, "unenhanced_sommerfeld_coefficient_mJ_per_K2_per_mol_of_atoms": 1.73, "density_g_per_cm3": 4.56, "volume_Å3_per_atom": 35.4, "magnetic_order": "none", "dimensions_of_bonding": 3, "is_polar": false, "nearest_neighbours_Å": {"Ba–Zn": 3.5, "Ba–Mg": 3.77}, "neighbours": {"Ba1": "8 Zn at 3.54 Å and 6 Ba (2 at 4.07 and 4 at 4.11 Å)", "Ba2": "8 Zn at 3.56 Å and 6 Ba (1 at 4.02, 1 at 4.07 and 4 at 4.11 Å)", "Ba3": "4 Zn at 3.50 Å, 4 Mg at 3.77 Å and 5 Ba (1 at 4.02 and 4 at 4.11 Å)", "Mg": "8 Ba at 3.77 Å", "Zn1": "8 Ba (4 at 3.54 and 4 at 3.56 Å)", "Zn2": "8 Ba (4 at 3.50 and 4 at 3.56 Å) [cube]"}, "lowest_mixture_of_other_formulas": [{"formula": "Ba2Zn3", "space_group": "Immm", "share_of_atoms": 0.438, "formation_energy_eV_per_atom": -0.215, "structure_is_from": "Alexandria"}, {"formula": "Ba2Zn", "space_group": "I4/mmm", "share_of_atoms": 0.412, "formation_energy_eV_per_atom": -0.149, "structure_is_from": "the Materials Project"}, {"formula": "BaMg2", "space_group": "P6_3/mmc", "share_of_atoms": 0.15, "formation_energy_eV_per_atom": -0.097, "structure_is_from": "the Materials Project"}], "energy_above_that_mixture_meV_per_atom": 34}, "structure": {"cell": {"a": 4.106, "c": 20.998}, "sites": [["Ba", "1a", 0, 0, 0], ["Ba", "2g", 0, 0, 0.1938], ["Ba", "2g", 0, 0, 0.3852], ["Mg", "1d", 0.5, 0.5, 0.5], ["Zn", "2h", 0.5, 0.5, 0.0961], ["Zn", "2h", 0.5, 0.5, 0.2921]], "relaxed_in": "r²SCAN", "before_relaxation": {"source": "a calculated one from the Alexandria database", "space_group": "P4/mmm", "cell": {"a": 4.132, "c": 21.073}, "sites": [["Ba", "1a", 0, 0, 0], ["Ba", "2g", 0, 0, 0.1948], ["Ba", "2g", 0, 0, 0.3877], ["Mg", "1d", 0.5, 0.5, 0.5], ["Zn", "2h", 0.5, 0.5, 0.0971], ["Zn", "2h", 0.5, 0.5, 0.2937]]}}, "notes_on_the_results": {"notes": ["The relaxed crystal is itself among the listed phases, one from Alexandria.", "No lower state came from starting with parallel or opposed spins."]}, "run_times": {"relaxation_and_ground_state": ["The learned potential PET-MAD, first guess at the structure, which DFT may not use (10 atoms): 9 s on 4 vCPUs (Intel Xeon).", "r²SCAN single point, 9 runs (10 atoms): from 9 s (98 k-points, light settings) to 42 s (98 k-points, spin-polarised, light settings) on 4 vCPUs (AMD EPYC), summing to 3.2 min.", "r²SCAN single point, 2 runs (20 atoms, 50 k-points, spin-polarised, light settings): 12 to 14 s each on 16 vCPUs (AMD EPYC).", "r²SCAN relaxation, 2 runs (10 atoms): 9 s (288 k-points, 3 steps) and 11 s (128 k-points, 5 steps) on 16 vCPUs (AMD EPYC).", "r²SCAN single point with band energies (10 atoms, 128 k-points, bands at 77 k-points): 13 s on 16 vCPUs (AMD EPYC).", "Together these used 29 vCPU-minutes."]}}